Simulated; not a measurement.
{"formula": "SrSiF6", "space_group": "Fm-3m", "property": "effective masses", "method": {"name": "r²SCAN without spin–orbit coupling or phonons, as the bare bands' conductivity masses, averaged over each edge's carriers at 300 K", "program": "The DFT code and BoltzTraP2 26.3.1", "known_error": "We have no test on bands as narrow as its holes', whose masses depend strongly on the functional, and whose real carriers often hop as small polarons, while in our tests the electrons' masses of 12 semiconductors were 8% off HSE06's."}, "notes": ["The distance to the next band is the least at one k-point, among the states within 0.1 eV of the edge.", "The remaining notes are on the crystal's structure and ground state.", "The gap of a halide in r²SCAN is typically 25 to 35% too narrow, by our tests."], "values": {"electron_mass_mₑ": 0.64, "electron_density_of_states_mass_mₑ": 0.63, "effective_density_of_conduction_states_at_300_K_per_cm3": 1.3e+19, "conduction_bottom_at": "Γ", "distance_to_the_next_conduction_band_eV": 2.36, "hole_mass_mₑ": 9.4, "hole_density_of_states_mass_mₑ": 29, "effective_density_of_valence_states_at_300_K_per_cm3": 4e+21, "valence_top_at": "Γ", "distance_to_the_next_valence_band_eV": 0.0}, "structure": {"cell": {"a": 8.198}, "sites": [["Sr", "4a", 0, 0, 0], ["Si", "4b", 0.5, 0.5, 0.5], ["F", "24e", 0.2936, 0, 0]], "relaxed_in": "r²SCAN", "starting_structure": "a calculated one from the Open Quantum Materials Database"}, "ground_state": {"method": "r²SCAN", "program": "dft", "energy_above_hull_meV_per_atom": 42, "magnetic_order": "none"}, "notes_on_the_results": {"notes": ["Three bands meet at the valence top, to within 5 meV.", "The remaining notes are on the crystal's structure and ground state.", "The crystal lies 42 meV per atom above another structure of this formula, one built by analogy with a form of BaSiF₆, in space group R-3m."]}, "run_times": {"this_property": ["r²SCAN single point with band energies, 4 runs (8 atoms, 4×4×4 k-mesh): from 4 s (bands at 1 k-point) to 9 s (bands at 110 k-points) on 4 vCPUs (AMD EPYC), summing to 27 s.", "r²SCAN single point with band energies, 2 runs (8 atoms, 4×4×4 k-mesh, bands at 320 k-points): 6 to 7 s each on 16 vCPUs (AMD EPYC).", "BoltzTraP2, band interpolation and Boltzmann transport (8 atoms, 4 bands, 165 irreducible k-points): 5 s on 4 vCPUs (Intel Xeon).", "Together these used 5.6 vCPU-minutes."]}}